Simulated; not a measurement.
{"formula": "GeI2", "space_group": "P-3m1", "property": "relaxed structure and ground state", "method": {"name": "LDA", "program": "dft", "in_general": "The crystal is relaxed with density functional theory in a plane-wave PAW code, using LDA, the local density approximation, with spin. DFT starts from a learned potential's guess (PET-MAD or PET-OMat) where that lies near the starting structure, and from the starting structure too where the guess goes far. A few collinear magnetic orders are tried wherever a moment survives, and the relaxation keeps the starting symmetry unless such an order lowers it. All this is at 0 K, for perfectly ordered crystals, without zero-point energy, spin–orbit coupling, a Hubbard U or long-range dispersion forces.", "caveats": ["Spin–orbit coupling, which is left out, may narrow this gap. In our tests on 207 iodides, pooled over methods from PBE and r²SCAN to hybrids and G₀W₀, it took 0.2 eV off the gap in the median, and up to 0.5.", "Its PAW files were made for PBE, and in tests two programs' LDA formation energies typically differed by 0.01 eV per atom, and by 0.02 in oxides."]}, "structure": {"cell": {"a": 4.146, "c": 6.647}, "sites": [["Ge", "1a", 0, 0, 0], ["I", "2d", "1/3", "2/3", 0.2596]], "relaxed_in": "LDA", "starting_structure": "a calculated one from the Materials Cloud three-dimensional crystals database, as copied in the data set Massive Atomic Diversity", "before_relaxation": {"space_group": "P-3m1", "cell": {"a": 4.191, "c": 6.873}, "sites": [["Ge", "1a", 0, 0, 0], ["I", "2d", "1/3", "2/3", 0.252]]}}, "values": {"volume_Å3_per_atom": 32.99, "density_g_per_cm3": 5.48, "formation_energy_eV_per_atom": -0.321, "band_gap_eV": 1.73, "least_direct_gap_eV": 1.73, "magnetic_order": "none"}, "notes_on_the_results": {"notes": ["Relaxed GeI₂: space group P-3m1, 3 atoms in the primitive cell, 32.99 Å³ per atom, 5.48 g/cm³", "Neighbours: Ge has 6 I at 2.95 Å [GeI₆ octahedron]. I has 3 Ge at 2.95 Å.", "The strongest bonds, judged by their lengths, form layers, and the shortest contact between those is I–I at 3.99 Å.", "Formation energy: −0.321 eV per atom, from Ge (space group Fd-3m) and solid I₂ (space group Cmce).", "Magnetism: no moments survive from a start with parallel spins.", "Band gap (LDA): 1.73 eV, direct, at A. Spin–orbit coupling, which is left out, may narrow this gap. In our tests on 207 iodides, pooled over methods from PBE and r²SCAN to hybrids and G₀W₀, it took 0.2 eV off the gap in the median, and up to 0.5."]}, "run_times": {"this_calculation": ["LDA single point (3 atoms, 144 k-points, spin-polarised): 4 s on 4 vCPUs (AMD EPYC).", "LDA relaxation, 2 runs (3 atoms): 5 s (144 k-points, 6 steps) and 8 s (450 k-points, 5 steps) on 4 vCPUs (AMD EPYC).", "LDA single point with band energies, 3 runs (3 atoms, 144 k-points): from 3 s (bands at 15 k-points) to 4 s (bands at 65 k-points) on 4 vCPUs (AMD EPYC), summing to 11 s.", "Together these used 1.9 vCPU-minutes."]}}